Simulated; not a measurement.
{"step": "MoCl5* → MoCl4* + Cl*", "covered_by": "CH3*, 8 in the cell, or 7.1 a nm²", "face": "Mo(110)", "about": "Part of a network of reactions for the thermal atomic layer deposition of Mo on itself. The slab was cut from the crystal at rev-vdW-DF2's lattice (a = 3.149 Å), and is 6.7 Å thick, with its lowest 50% of atoms held. In rev-vdW-DF2's tests of this slab with Cl, CO and an adatom, a finer k-mesh than the energies' moved an energy of adsorption by up to 0.03 eV (1.5%), a wider cell (where the site was the same) by 0.02 eV (0.8%), and more held layers by 0.02 eV (0.9%), where the percentages are of those energies' mean size. ", "method": "Plane-wave PAW DFT in our DFT code. rev-vdW-DF2 made the structures and vibrations, from starts that learned potentials proposed, and r²SCAN+rVV10, optB88-vdW and RPBE are single points on those structures. optB88-vdW is close kin to rev-vdW-DF2, so their agreement shows little. RPBE has no dispersion, so it binds large fragments too weakly, to the slab and to each other. A star marks what is adsorbed. Energies are electronic, with no zero-point energy unless they say so. PET-MAD ran with D3 dispersion. The slab is Mo64, with its lowest 32 atoms held, in a cell of 1.12 nm² by 25 Å, with a dipole correction. Its k-mesh is 2×2 shifted for structures and 3×3 for energies, which are extrapolated from a Gaussian smearing of 0.2 eV. Each energy had a search for lower electronic states. rev-vdW-DF2's also tested for a magnet, and the other methods have spin only where it found one. In a bond or a structure the slab's atoms are marked (s) and the layer's (l), and z is from the slab's highest atom under the layer alone. Atoms count as bonded within 1.22 times the sum of their covalent radii plus 0.1 Å, and hollows of different stacking aren't told apart. Wavenumbers are with the slab held still, so by the reduced mass the stretch of a bond to one of its atoms is too low, by up to about half where that atom is much the lighter. The layer is held still too, so the stretch of a heavy atom's bond to one of its light atoms can be several times too low. The layer's copies are spectators, and whatever the equation names is added to them. Every structure has that same count, which stay whole on the slab but are arranged anew, and its energy is taken against the layer alone, as its own search arranged it, which needn't be the lowest way. What is added can squeeze the spectators into the rest of a small cell, which can cost more than on a wide face at this coverage. Only a metal atom that is added, bare or in a complex, may bond to spectators, and not if one of its ligands is their like. Any other bond to one counts as another species, and so as another step. Whether such a layer would form, or last at a process's temperature, isn't tested here. Each reactant and product is at its lowest found, in a cell of its own with the whole layer. But MoCl5* was sought by landing the free molecule, so a lower form may lie behind a barrier. A path may pass through such a form, and the values still count from the given one.", "the_layer_alone_in_rev-vdW-DF2": {"copies_by_their_bonds": {"C to 2 Mo; H to 1 Mo": 3, "C to 3 Mo": 3, "C to 2 Mo": 2}}, "search": "The learned potential PET-MAD began 18 scans and 40 guesses with the bonds half made, tried tops in 48 further arrangements of the spectators, and refined the lowest. DFT tried 2 of its lowest paths, and a lower one may exist. Moves between sites, of the spectators too, are taken to be faster than the step.", "known_errors": ["Against 15 barriers of small molecules on Ru, Rh, Ir and NiAl, derived from measurements (three are those of functionals that match molecular beams, one of them RPBE), the mean absolute error was 0.41 eV (46% of the mean size) in rev-vdW-DF2, 0.50 (55%) in r²SCAN+rVV10, 0.35 (39%) in optB88-vdW and 0.16 (18%) in RPBE. On average rev-vdW-DF2 put the 7 from the gas 0.56 eV (77%) too low, the 5 splittings on the surface 0.29 eV (31%) too low and the 3 recombinations 0.28 eV (22%) too high. In rev-vdW-DF2, 29 differences between them of over 0.2 eV (0.87 on average) were 58% off, and 86% had the right sign. So rev-vdW-DF2 missed our pass mark (0.2 eV and 25%, with differences under 50% off and 85% right in sign). RPBE met it. Trends between faces are barely tested. No measured case had a halogen, a precursor or a large ligand, or was on Mo or a silicide.", "In all 26 whole reactions that were checked against tabulated enthalpies (of metal halides, carbonyls and RuO₄), all four methods put the way from the gaseous precursor to the film too far uphill, by a mean 1.6 to 1.9 eV a molecule (47% to 57% of the mean size). Their spread doesn't show this error, and how it's shared among the steps is unknown.", "That check is of clean faces. Among spectators only two values were checked, water's binding among O on Ru and CO's barrier to burning among O on Rh (with 0.44 of a layer, against the measured 0.5), and the mean absolute error was 0.18 eV (20% of the mean size) in rev-vdW-DF2, 0.33 (37%) in r²SCAN+rVV10, 0.18 (21%) in optB88-vdW and 0.27 (30%) in RPBE. These are too few for a pass.", "A lower arrangement may exist. A fragment that is no step's reactant has seldom had such a start.", "Of 161 random states and tops on covered faces, a search twice as long from another seed found one lower by over 0.1 eV for 29 (18%), by 1.12 eV at most, and only a higher one for 25. It found one for 1 of the 2 that had none.", "In 14 random cases with no spin in the narrower cells, VASP's r²SCAN+rVV10 gave the saddles' heights over their two ends within 0.008 eV of this program's on average (1.0% of their mean size), and 0.04 eV at worst."], "outcome": "The top is a saddle that was converged on DFT's forces, with a negative curvature along its mode. DFT relaxations from its two sides gave the structures before and after it. Those could stop at 0.05 eV/Å, so either may be a shelf and no true minimum.", "top_above_the_reactants_eV": {"covered": {"rev-vdW-DF2": 0.43, "r²SCAN+rVV10": 0.45, "optB88-vdW": 0.47, "RPBE": 0.29, "range": "0.18 eV, 44% of their mean size (0.04 eV without RPBE)"}}, "top_above_the_free_molecule_eV": {"covered": {"rev-vdW-DF2": -1.67, "r²SCAN+rVV10": -1.99, "optB88-vdW": -1.51, "RPBE": 1.53, "range": "3.52 eV, 210% of their mean size (0.48 eV without RPBE)", "signs": "differ, but only by RPBE's"}}, "entrance": "PET-MAD pressed the molecule through the layer onto the slab and lifted it off in several ways, and DFT relaxed only the highest point of the lowest one or two, with the height of its centre held and springs that keep its bonds from stretching far, which can raise it. A point whose layer then moved by over 0.8 Å is passed over, so the easiest way in may be lower. It lay 4.1 Å from the slab, and at -1.12 eV against the free molecule in rev-vdW-DF2. So no clear barrier over the gas was seen, but the potential may hide one further in.", "rates": {"about": "By transition-state theory, at kT/h over the highest in free energy of the top and the two sides, with no tunnelling, diffusion or count of equivalent paths. Where two fragments meet, a constant is per site, and is to be multiplied by both coverages. The adsorbate's atoms vibrate harmonically on a rigid slab, with imaginary modes and those under 50 cm⁻¹ raised to that, which understates the entropy of what is loosely bound. They leave out the layer's own vibrations and the entropy of its arrangements. The products apart have no energy here, so no rise to them is counted.", "°C": [200, 300, 400], "forward": {"rev-vdW-DF2_zero_point_change_to_the_top_eV": -0.01, "rev-vdW-DF2_prefactor_over_the_top_at_300_°C_per_s": "3.2e+12", "log10_rate_constant_per_s": {"rev-vdW-DF2": [8.0, 8.8, 9.4], "r²SCAN+rVV10": [7.8, 8.7, 9.2], "optB88-vdW": [7.6, 8.5, 9.1], "RPBE": [9.5, 10.0, 10.4], "range": [1.9, 1.5, 1.3], "range_without_RPBE": [0.4, 0.3, 0.3]}}, "from_the_gas": {"about": "Of an ideal gas that is trapped at every collision, and then either leaves or takes this step, on 15 sites a nm². It assumes a free way to where the path begins, which may be a ready hole in the layer, so the real chance may be orders of magnitude lower.", "collisions_per_site_and_s_at_10_Pa": [4900.0, 4400.0, 4100.0], "log10_chance_per_collision_if_the_way_in_is_free": {"rev-vdW-DF2": [0.0, 0.0, 0.0], "r²SCAN+rVV10": [0.0, 0.0, 0.0], "optB88-vdW": [0.0, 0.0, 0.0], "RPBE": [-24.3, -21.3, -19.1], "range": [24.3, 21.3, 19.1], "range_without_RPBE": [0.0, 0.0, 0.0]}}}, "in_rev-vdW-DF2": {"apart": {"MoCl5*": "Mo to 3 Mo; Cl to 1 Mo (×2); Cl to 3 Mo (×2)", "MoCl4*": "Mo to 3 Mo; Cl to 1 Mo; Cl to 3 Mo (×2); Mo to a spectator's C"}, "along_the_path": {"before": {"eV_against_the_top_on_the_structures_mesh": -0.21, "parting_Mo1–Cl4_Å": 2.57, "bonded": "Mo to 3 Mo; Cl to 1 Mo; Cl to 2 Mo (×2)"}, "top": {"eV_against_the_top_on_the_structures_mesh": 0.0, "parting_Mo1–Cl4_Å": 3.23, "bonded": "Mo to 3 Mo; Cl to 1 Mo; Cl to 2 Mo (×2)"}, "after": {"eV_against_the_top_on_the_structures_mesh": -0.66, "parting_Mo1–Cl4_Å": 3.99, "bonded": "Mo to 4 Mo; Cl to 1 Mo; Cl to 3 Mo; Cl to 2 Mo"}}, "at_the_top": {"bonds_to_the_slab_Å": {"Mo1–Mo(s)": [2.52, 2.77, 3.35], "Cl2–Mo(s)": [2.61], "Cl4–Mo(s)": [2.41, 2.43], "Cl5–Mo(s)": [2.57, 2.59]}, "own_bonds_Å": {"Mo1–Cl2": 2.36, "Mo1–Cl3": 2.35, "Mo1–Cl5": 2.46, "Mo1–Cl6": 2.38}, "bader_charge_e": -1.57, "bader_charges_e": {"Mo1": 1.12, "Cl2": -0.55, "Cl3": -0.53, "Cl4": -0.54, "Cl5": -0.56, "Cl6": -0.52}, "work_function_eV": {"the_layer_alone": 3.7, "with_it": 5.08}, "wavenumbers_cm-1": "29i 76 88 108 133 135 154 164 186 192 203 227 276 281 282 312 320 340", "to_the_nearest_spectators_Å": ["Cl2–H(l) 2.12", "Cl4–H(l) 2.31", "Cl2–H(l) 2.33"], "structure_Å": "Mo1 0.00 0.00 2.19; Cl2 -0.66 2.24 2.50; Cl3 1.87 0.32 3.59; Cl4 -3.21 0.16 1.88; Cl5 0.33 -2.43 2.11; Cl6 -1.29 -0.63 4.09; Mo(s) -0.73 1.51 -0.01; Mo(s) 0.03 -1.11 -0.08; Mo(s) 1.89 1.47 -0.15; Mo(s) -3.57 1.60 -0.06; Mo(s) -2.63 -1.15 -0.06; Mo(s) 0.97 -3.71 -0.05; H(l) -2.71 2.68 2.17; H(l) -2.46 -2.00 2.17; H(l) -1.48 4.33 1.88"}}, "notes": ["The clean face's top is no saddle.", "Where a top lies below the reactants or the products, the barrier is only the rise to the higher of those.", "In RPBE the reactant lies above the free molecule at this structure, so barriers and rates from that state mean little there."], "doubts": ["Some of these results are doubtful; see the notes after them."], "notes_on_the_results": {"doubts": ["In rev-vdW-DF2 2 of 4 starts of MoCl5* on the clean face didn't stay as they were. The lowest of those became MoCl* + 4 Cl*, 1.61 eV below the given state, which may be short-lived.", "On PET-MAD 62 of 64 starts of MoCl5* on the clean face broke up, so it may split as it lands. Its state is only the lowest that stayed whole.", "In rev-vdW-DF2 4 of 5 starts of MoCl4* on the clean face didn't stay as they were. The lowest of those became MoCl2* + 2 Cl*, 0.98 eV below the given state, which may be short-lived.", "On PET-MAD 63 of 64 starts of MoCl4* on the clean face broke up, so it may split as it lands. Its state is only the lowest that stayed whole."]}, "run_times": ["a search for a fragment's layers with the learned potential PET-MAD (128 atoms): 2,259 s on 16 vCPUs (AMD EPYC).", "anneals by molecular dynamics, and relaxations with a learned potential, and not DFT (96 atoms): 105 s on one shared H100.", "relaxations with a learned potential, and not DFT (96 atoms): 1 s on one shared H100.", "rev-vdW-DF2 relaxation of a slab in our DFT code, 5 runs (96 atoms): 73 to 334 s each on 16 vCPUs (AMD EPYC, Intel Xeon).", "rev-vdW-DF2 single point on a slab in our DFT code, with a search for lower electronic states, 3 runs (96 to 102 atoms): 22 to 351 s each on 16 vCPUs (AMD EPYC).", "a search for a fragment's poses with the learned potential PET-MAD (70 atoms): 334 s on 16 vCPUs (AMD EPYC).", "a search for a step's saddles with the learned potential PET-MAD, 2 runs (70 to 102 atoms): 656 to 2,344 s each on 16 vCPUs (AMD EPYC, Intel Xeon).", "a search for a fragment's poses among spectators with the learned potential PET-MAD (102 atoms): 1,315 s on 16 vCPUs (Intel Xeon).", "rev-vdW-DF2 search for a saddle and its ends in our DFT code, with the learned potential PET-MAD choosing the steps (102 atoms): 1,771 s on 16 vCPUs (Intel Xeon).", "r²SCAN+rVV10 single point on a slab in our DFT code, with a search for lower electronic states, 2 runs (96 to 102 atoms): 133 to 229 s each on 16 vCPUs (AMD EPYC).", "optB88-vdW single point on a slab in our DFT code, with a search for lower electronic states, 2 runs (96 to 102 atoms): 44 to 130 s each on 16 vCPUs (AMD EPYC, Intel Xeon).", "RPBE single point on a slab in our DFT code, with a search for lower electronic states, 2 runs (96 to 102 atoms): 36 to 90 s each on 16 vCPUs (AMD EPYC, Intel Xeon).", "rev-vdW-DF2 force constants of an adsorbate by finite differences in our DFT code (102 atoms): 1,085 s on 16 vCPUs (Intel Xeon)."]}